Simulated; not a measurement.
{"formula": "C8H13CdCl2N5O4", "space_group": "P-1", "property": "point defect", "of": {"defect": "Cl vacancy", "site": ["Cl", "2i", 0.4901, 0.6517, 0.0994]}, "method": {"name": "HSE06 supercell at one k-point, with the atoms held where r²SCAN+rVV10 left them after a search in PBEsol, and corrected for its size", "program": "VASP 6.6.1, with our DFT code for the band gap and the permittivities, and pydefect 0.10.1 for the correction", "known_error": "Seven anion vacancies' levels were 0.5 eV from measured ones on average."}, "notes": ["Charges from +3 to −1 were calculated, in a supercell of 132 atoms whose images lie 9.6 Å apart. There, at one mean-value k-point, away from Γ, VASP relaxed 16 defect structures with PBEsol, and then, with r²SCAN+rVV10, the best at each charge that the defect held. A relaxation stops, often at its first step in the second functional, once it is predicted to gain under 4 meV more in the first or 8 meV in the second, and that gain is counted. One that runs out of steps may have up to 50 meV left. The size correction (after Kumagai and Oba) uses a static permittivity of 3.9 to 5.0 by axis. Of two sites it is on the one that is lowest at a charge of +1, by 0.04 eV in PBEsol. Its other charges were started only there, and on another site its levels may differ.", "Only the nearest neighbours are listed, so longer bonds may be left out.", "The remaining notes are on the crystal's structure and ground state.", "The gap in r²SCAN+rVV10 is typically 20 to 30% too narrow, by our tests."], "caution": "Some of these results are doubtful; see the notes after them.", "structure": {"cell": {"a": 7.259, "b": 7.752, "c": 12.328, "alpha": 85.18, "beta": 75.62, "gamma": 79.28}, "sites": [["Cd", "2i", 0.2238, 0.4909, 0.0576], ["C", "2i", 0.0335, 0.2093, 0.7803], ["C", "2i", 0.0781, 0.6003, 0.6139], ["C", "2i", 0.0795, 0.4342, 0.6707], ["C", "2i", 0.2013, 0.2907, 0.6156], ["C", "2i", 0.2748, 0.9697, 0.6735], ["C", "2i", 0.3164, 0.4438, 0.4617], ["C", "2i", 0.3818, 0.0933, 0.1494], ["C", "2i", 0.4223, 0.9597, 0.8266], ["O", "2i", 0.0215, 0.2554, 0.3536], ["O", "2i", 0.2163, 0.9242, 0.4087], ["O", "2i", 0.3087, 0.2703, 0.1816], ["O", "2i", 0.4489, 0.95, 0.7072], ["N", "2i", 0.024, 0.6204, 0.226], ["N", "2i", 0.1689, 0.1478, 0.687], ["N", "2i", 0.2031, 0.5934, 0.5087], ["N", "2i", 0.3218, 0.2873, 0.5143], ["N", "2i", 0.4287, 0.4596, 0.3578], ["H", "2i", 0.0154, 0.877, 0.1491], ["H", "2i", 0.1214, 0.0306, 0.4074], ["H", "2i", 0.1812, 0.8823, 0.7234], ["H", "2i", 0.2077, 0.7138, 0.4654], ["H", "2i", 0.1946, 0.2693, 0.2458], ["H", "2i", 0.2836, 0.0068, 0.1957], ["H", "2i", 0.3109, 0.9409, 0.585], ["H", "2i", 0.3397, 0.9633, 0.3774], ["H", "2i", 0.3271, 0.8681, 0.8693], ["H", "2i", 0.3589, 0.0932, 0.8532], ["H", "2i", 0.3927, 0.0845, 0.0601], ["H", "2i", 0.4029, 0.5684, 0.3087], ["H", "2i", 0.4716, 0.3467, 0.3156], ["Cl", "2i", 0.0318, 0.7177, 0.9451], ["Cl", "2i", 0.4901, 0.6517, 0.0994]], "relaxed_in": "r²SCAN+rVV10", "starting_structure": "a measured one from the Crystallography Open Database"}, "values": {"host_band_gap_eV": 4.45, "stable_charges": [1, -1], "transition_levels": [{"charges": "+1/-1", "above_valence_band_eV": 3.04, "below_conduction_band_eV": 1.41}]}, "ground_state": {"method": "r²SCAN+rVV10", "program": "our DFT code", "energy_above_hull_meV_per_atom": 163, "magnetic_order": "none"}, "notes_on_the_results": {"notes": ["VASP then ran HSE06 on three of the defect's structures and on the perfect cell, with the atoms held. Those are the states that were stable in r²SCAN or might become so, and the hybrid hasn't tested any other charge. The valence-band top is the perfect cell's highest level, moved by r²SCAN's step from its k-point to the true top, and the gap of 4.5 eV is HSE06's by our DFT code.", "As the Fermi level rises through the gap, the defect's charge goes from +1 to −1. (+1/−1) lies 3.04 eV above the valence-band top and 1.41 eV below the conduction-band bottom. It takes more than one electron at once (negative U), and there the charge 0 lies 0.32 eV higher.", "Counting from the valence-band top, the study from r²SCAN+rVV10's energies, in the same gap, has (+1/−1) at 2.91 eV.", "At a charge of +1, its 4 nearest H (at first 2.56 to 3.06 Å away) move by up to 0.1 Å outwards and 0.3 Å inwards, and its 2 nearest Cd (at first 2.61 to 2.66 Å away) move about 0.35 Å outwards. At a charge of −1, one Cd atom nearby moves 1.0 Å towards the site, and then has 1 O at 2.38 Å, 2 Cl at 2.66 to 2.77 Å, 1 Cd at 2.70 Å and 1 N at 2.81 Å.", "At a charge of −1, HSE06 leaves a force of 0.8 eV/Å, net of any in the perfect cell, on an atom, so that state might gain up to some tenths of an eV by relaxing.", "HSE06 often makes so wide a gap too narrow, by a few tenths of an eV or, in the widest, by over 2 eV, so levels may lie further from one edge or both than is given, and one just inside the true gap may be missed."]}, "run_times": {"this_property": ["Our DFT code, r²SCAN single point, 2 runs (66 atoms): 11 s (18 k-points) and 28 s (75 k-points) on 16 vCPUs (AMD EPYC).", "Our DFT code, r²SCAN single point with band energies, 3 runs (66 atoms): from 13 s (18 k-points, bands at 15 k-points) to 38 s (18 k-points, bands at 94 k-points) on 16 vCPUs, summing to 84 s.", "Our DFT code, HSE06 single point (66 atoms, 12 k-points): 2.3 min on 32 vCPUs (Intel Xeon).", "Our DFT code, r²SCAN DFPT Γ-point phonons, permittivity and Born charges with their ground state (66 atoms, 18 k-points, further k-points of its own for the field's response): 6.0 min on 16 vCPUs (Intel Xeon).", "pydefect, finite-size charge corrections, 17 runs: 2 to 3 s each on 4 vCPUs, summing to 40 s.", "Its runs, timed or not, include those on the perfect crystal, and the semilocal search for the defect's structures."]}}